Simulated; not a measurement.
{"formula": "Ru2GeSi", "space_group": "Fm-3m", "property": "relaxed structure and formation energy", "method": {"name": "r²SCAN", "program": "dft", "known_error": "On alloys and other crystals with few anions or none in our tests, it missed measured formation enthalpies by 0.05 eV per atom and volumes by 1.5% on average. Its competing phases and elements may have used any of our builds. Put on one zero, their energies agreed within 0.13 meV per atom in nine of ten, but about one magnetic run in fifty ended in another state."}, "notes": ["A learned potential took the relaxation's first steps, and DFT finished it. No distortion of lower symmetry was looked for, except any that an order of spins or orbitals brings, so the crystal may be unstable against one.", "The hull is built from a list of measured and predicted phases of these elements, in the same method. Most of those were relaxed by a learned potential and then loosely by DFT, which in a few left the potential's cell as it was.", "In our tests the cohesive energies of 22 transition metals missed by 0.4 eV per atom on average, and a compound carries its elements' errors in proportion.", "The states at the Fermi level are averaged over about 0.1 eV.", "The formation energy is relative to hcp Ru, diamond Ge and diamond Si.", "Our list of phases has no other structure of this formula, so none was compared."], "structure": {"cell": {"a": 5.925}, "sites": [["Ru", "8c", 0.25, 0.25, 0.25], ["Ge", "4a", 0, 0, 0], ["Si", "4b", 0.5, 0.5, 0.5]], "relaxed_in": "r²SCAN", "before_relaxation": {"source": "a calculated one from the Alexandria database", "space_group": "Fm-3m", "cell": {"a": 5.986}, "sites": [["Ru", "8c", 0.25, 0.25, 0.25], ["Ge", "4a", 0, 0, 0], ["Si", "4b", 0.5, 0.5, 0.5]]}}, "values": {"formation_energy_eV_per_atom": -0.407, "energy_above_hull_meV_per_atom": 59, "cohesive_energy_eV_per_atom": 5.69, "band_gap_eV": 0.0, "states_at_fermi_level_per_eV_per_atom": 0.15, "unenhanced_sommerfeld_coefficient_mJ_per_K2_per_mol_of_atoms": 0.36, "density_g_per_cm3": 9.67, "volume_Å3_per_atom": 13.0, "magnetic_order": "none", "dimensions_of_bonding": 3, "is_polar": false, "nearest_neighbours_Å": {"Ru–Ge": 2.57, "Ru–Si": 2.57}, "neighbours": {"Ru": "4 Ge at 2.57 Å, 4 Si at 2.57 Å and 6 Ru at 2.96 Å", "Ge": "8 Ru at 2.57 Å and 6 Si at 2.96 Å", "Si": "8 Ru at 2.57 Å and 6 Ge at 2.96 Å"}, "lowest_mixture_of_other_formulas": [{"formula": "RuSi", "space_group": "P2_13", "share_of_atoms": 0.5, "formation_energy_eV_per_atom": -0.66, "structure_is_from": "the Materials Project"}, {"formula": "Ru2Ge3", "space_group": "Pbcn", "share_of_atoms": 0.417, "formation_energy_eV_per_atom": -0.326, "structure_is_from": "the Materials Project"}, {"formula": "Ru", "share_of_atoms": 0.083}], "energy_above_that_mixture_meV_per_atom": 59}, "measured": ["Measured on RuSi0.5Ge0.5 (alloy, P213): band gap 0.2 eV (electrical transport)."], "notes_on_the_results": {"notes": ["No lower state came from starting with parallel spins.", "Its electrons could fill whole bands, but these overlap the next by at least 1.26 eV."]}, "run_times": {"relaxation_and_ground_state": ["The learned potential PET-MAD, first guess at the structure, which DFT may not use (4 atoms): 8 s on 4 vCPUs (Intel Xeon).", "r²SCAN single point, 4 runs (4 atoms): from 4 s (9×9×9 k-mesh, light settings) to 6 s (6×6×6 k-mesh, spin-polarised) on 4 vCPUs (Intel Xeon), summing to 20 s.", "r²SCAN relaxation, 2 runs (4 atoms): 6 s (9×9×9 k-mesh, 4 steps) and 10 s (16×16×16 k-mesh, 5 steps) on 4 vCPUs (Intel Xeon).", "r²SCAN single point with band energies (4 atoms, 1,024 k-points, bands at 145 k-points): 6 s on 4 vCPUs (Intel Xeon).", "Together these used 3.3 vCPU-minutes."]}}